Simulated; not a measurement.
{"series": "The hops that limit the travel of guests between the sites in fcc Rh", "what_changes": "the guest", "about": "These values are gathered from the members' own records, and the series may have further members that aren't given here. A pair of members is compared in the methods that have both. The methods disagree on it if two put it in opposite orders, each by more than any stated margin, and it's otherwise too close to tell if one is within that margin. Signs are counted likewise. A percentage is null where the mean size is within the margin. Agreement between methods doesn't show that they're right.", "quantities": [{"quantity": "the migration volume, in Å³", "methods_and_checks": ["Plane-wave PAW DFT, from supercells' stresses, with each method on its own lattice. This kind missed its check against measurements. The main methods missed five measured migration volumes, all small and four of them in metals, by 93% of their mean size on average, and one in its sign. PBEsol came within 15% on average of ten activation volumes of diffusion in Cu, Ag, Au and Al, but those are mostly the vacancy's formation. Five interstitials' anisotropies at rest in bcc metals came within 4% on average, though four were measured only as one range. No compound or saddle's anisotropy was checked. The k-mesh suits the barrier and the migration volume, in which its error mostly cancels, but is coarse for each state's own relaxation volume and dipole. "], "members": [{"member": "an interstitial B", "PBEsol": 3.0, "r²SCAN": 3.2, "RPBE": 3.5}, {"member": "an interstitial C", "PBEsol": 2.8, "r²SCAN": 2.9, "RPBE": 3.2}, {"member": "an interstitial H", "PBEsol": 1.2, "r²SCAN": 1.3, "RPBE": 1.4}, {"member": "an interstitial He", "PBEsol": 0.9, "r²SCAN": 0.8, "RPBE": 1.0}, {"member": "an interstitial N", "PBEsol": 2.6, "r²SCAN": 2.7, "RPBE": 3.0}, {"member": "an interstitial O", "PBEsol": 0.6, "r²SCAN": 0.7, "RPBE": 0.9}], "agreement": {"margin": 0.7, "all methods": {"on_each_member's_sign": {"agree": 5, "disagree": 0, "too_close_to_tell": 1}, "on_each_pair's_order": {"agree": 9, "disagree": 0, "too_close_to_tell": 6}}, "r²SCAN against PBEsol": {"on_each_member's_sign": {"agree": 5, "disagree": 0, "too_close_to_tell": 1}, "on_each_pair's_order": {"agree": 9, "disagree": 0, "too_close_to_tell": 6}, "mean_difference": 0.0833, "mean_absolute_difference_as_percent_of_the_mean_size": 6.3, "mean_absolute_difference_in_changes_between_members_as_percent_of_their_mean_size": 7.9}, "RPBE against PBEsol": {"on_each_member's_sign": {"agree": 5, "disagree": 0, "too_close_to_tell": 1}, "on_each_pair's_order": {"agree": 9, "disagree": 0, "too_close_to_tell": 6}, "mean_difference": 0.317, "mean_absolute_difference_as_percent_of_the_mean_size": 17.1, "mean_absolute_difference_in_changes_between_members_as_percent_of_their_mean_size": 14.1}}}]}